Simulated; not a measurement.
{"fragment": "CHCHCHC", "formula": "C4H3", "face": "Ir(111)", "about": "Part of a network of reactions for the thermal atomic layer deposition of Ir on itself. The slab was cut from the crystal at rev-vdW-DF2's lattice (a = 3.859 Å), and is 11.1 Å thick, with its lowest 67% of atoms held. In rev-vdW-DF2's tests of this slab with Cl, CO and an adatom, a finer k-mesh than the energies' moved an energy of adsorption by up to 0.02 eV (1.0%), a wider cell (where the site was the same) by 0.05 eV (2.3%), and more held layers by 0.06 eV (2.9%), where the percentages are of those energies' mean size.", "method": "Plane-wave PAW DFT. rev-vdW-DF2 made the structures and vibrations, from starts that learned potentials proposed, and r²SCAN+rVV10, optB88-vdW and RPBE are single points on those structures. optB88-vdW is close kin to rev-vdW-DF2, so their agreement shows little, and RPBE has no dispersion, so it binds large fragments too weakly. A star marks what is adsorbed. Each fragment is alone in its cell on a clean face, where a film that grows is crowded and rough. Energies are electronic, with no zero-point energy unless they say so. The slab is Ir96, with its lowest 64 atoms held, in a cell of 1.03 nm² by 27.5 Å, with a dipole correction. Its k-mesh is 2×2 shifted for structures and 3×3 shifted for energies, which are extrapolated from a Gaussian smearing of 0.2 eV. Each energy had a search for lower electronic states. rev-vdW-DF2's also tested for a magnet, and the other methods have spin only where it found one. Free molecules and solids were relaxed in rev-vdW-DF2 too, in cells and meshes of their own, and each method has one cutoff for them and the slab. Atoms count as bonded within 1.22 times the sum of their covalent radii plus 0.1 Å, and hollows of different stacking aren't told apart. Wavenumbers are with the slab held still, so by the reduced mass the stretch of a bond to one of its atoms is too low, by up to about half where that atom is much the lighter.", "search": "The learned potential PET-MAD relaxed 56 starts, which were made by docking it at random sites. It then tried 32 changes to the lowest. Another learned potential relaxed 96 more starts. DFT relaxed 5 of the proposed structures.", "known_errors": ["Against 9 binding energies of H, O and small molecules on Ru, Rh and Ir, derived from measurements, the mean absolute error was 0.33 eV (29% of the mean size) in rev-vdW-DF2, 0.49 (43%) in r²SCAN+rVV10, 0.33 (29%) in optB88-vdW and 0.29 (25%) in RPBE. In rev-vdW-DF2, all of them were too strong. RPBE's error is mostly that of NH₃ and two alkanes, which it binds too weakly or not at all. In rev-vdW-DF2, 7 differences between them of over 0.2 eV (0.61 on average) were 25% off, and 100% had the right sign. So rev-vdW-DF2 missed our pass mark (0.2 eV and 25%, with differences under 50% off and 85% right in sign). Trends between faces are barely tested. No measured case had a halogen, a precursor or a large ligand, or was on Mo or a compound.", "A random 75 early fragments were searched again, about three times as hard and from another seed. In rev-vdW-DF2 that found a state over 0.1 eV lower (3% of a mean formation energy) in 6 of them, by at most 0.8 eV. The larger ones among them had had about 50 to 65 starts on PET-MAD, where later ones have 112."], "first_starts_that_became_something_else_on_PET-MAD": {"cyclo[CCHCHCH]*": 2, "CCHCHC* + H*": 1}, "formation_energy_eV": {"reaction": "4 CH4(g) → CHCHCHC* + 6.5 H2(g)", "rev-vdW-DF2": 3.54, "r²SCAN+rVV10": 3.82, "optB88-vdW": 3.73, "RPBE": 5.04, "range": "1.50 eV, 37% of their mean size (0.28 eV without RPBE)", "signs": "agree"}, "in_rev-vdW-DF2": {"bonded": "C to 3 Ir; C to 1 Ir (×2); C to 2 Ir", "bonds_to_the_slab_Å": {"C1–Ir(s)": [1.99, 2.04, 2.09], "C2–Ir(s)": [2.14], "C4–Ir(s)": [2.19], "C6–Ir(s)": [2.04, 2.19]}, "own_bonds_Å": {"C1–C2": 1.44, "C2–H3": 1.1, "C2–C4": 1.5, "C4–H5": 1.1, "C4–C6": 1.44, "C6–H7": 1.1}, "bader_charge_e": -0.54, "bader_charges_e": {"C1": -0.38, "C2": -0.05, "H3": 0.07, "C4": -0.06, "H5": 0.06, "C6": -0.24, "H7": 0.06}, "work_function_eV": {"clean": 5.75, "with_it": 5.1}, "d_band_centre_of_the_bonded_atoms_when_clean_eV": -2.13, "largest_move_of_a_slab_atom_Å": 0.18, "wavenumbers_cm-1": "237 273 344 415 471 520 535 595 607 794 829 884 932 1096 1137 1179 1270 1291 2956 2995 3016", "poses_and_their_eV_above_it_on_the_structures_mesh": [["C to 3 Ir; C to 1 Ir (×2); C to 2 Ir", 0.0], ["C to 3 Ir; C to 1 Ir (×2); C to 2 Ir", 0.02], ["C to 3 Ir (×2); C to 1 Ir (×2)", 0.05], ["C to 3 Ir; C to 1 Ir (×2); C to 2 Ir", 0.24], ["C to 3 Ir; C to 1 Ir (×2)", 0.27]], "structure_Å": "C1 0.00 0.00 1.28; C2 0.90 -0.83 2.03; H3 1.60 -0.39 2.75; C4 0.60 -2.30 2.16; H5 -0.12 -2.59 2.94; C6 1.57 -3.28 1.74; H7 1.62 -4.21 2.33; Ir(s) -1.40 -0.72 0.05; Ir(s) 1.49 -0.68 -0.02; Ir(s) 0.06 1.69 0.14; Ir(s) 0.04 -3.06 0.18; Ir(s) 2.81 -3.07 0.14"}, "run_times": ["a search for a fragment's poses with the learned potential PET-MAD (103 atoms): 300 s on 16 vCPUs (AMD EPYC).", "relaxations with a learned potential, and not DFT (103 atoms): 15 s on one shared H100.", "rev-vdW-DF2 relaxation of a slab, 6 runs (96 to 103 atoms): 58 to 151 s each on 16 vCPUs (AMD EPYC).", "rev-vdW-DF2 single point on a slab, with a search for lower electronic states, 3 runs (96 to 103 atoms): 30 to 457 s each on 16 vCPUs (AMD EPYC).", "r²SCAN+rVV10 single point on a slab, with a search for lower electronic states, 2 runs (96 to 103 atoms): 206 to 236 s each on 16 vCPUs (AMD EPYC).", "optB88-vdW single point on a slab, with a search for lower electronic states, 2 runs (96 to 103 atoms): 52 to 67 s each on 16 vCPUs (AMD EPYC).", "RPBE single point on a slab, with a search for lower electronic states, 2 runs (96 to 103 atoms): 39 to 56 s each on 16 vCPUs (AMD EPYC).", "rev-vdW-DF2 force constants of an adsorbate by finite differences in the DFT code, 2 runs (103 atoms): 356 to 500 s each on 16 vCPUs (AMD EPYC)."]}